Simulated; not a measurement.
{"formula": "Pt2IrTe6", "space_group": "C2/m", "property": "relaxed structure and formation energy", "method": {"name": "r²SCAN+rVV10", "program": "our DFT code", "known_error": "On layered crystals in our tests, it missed measured formation enthalpies by 0.08 eV per atom and volumes by 1.9% on average. Its competing phases and elements may have used any of our builds. Put on one zero, their energies agreed within 0.13 meV per atom in nine of ten, but about one magnetic run in fifty ended in another state."}, "notes": ["The values with spin–orbit coupling rest on a further run, with no atom moved. All the others leave it out. In our tests on six compounds, our DFT code and VASP differed by 0.01 eV per atom on average in the coupling's effect on the formation energy.", "The hull is built from a list of measured and predicted phases of these elements, in the same method. Most of those were relaxed by a learned potential and then loosely by DFT, which in a few left the potential's cell as it was.", "In our tests the cohesive energies of 22 transition metals missed by 0.4 eV per atom on average, and a compound carries its elements' errors in proportion.", "The states at the Fermi level are averaged over about 0.1 eV.", "A label such as Te1 counts that element's sites, in the structure's order.", "The formation energy is relative to fcc Pt, fcc Ir and trigonal Te."], "structure": {"cell": {"a": 12.007, "b": 3.968, "c": 10.983, "beta": 112.68}, "sites": [["Pt", "4i", 0.3334, 0, 0.6665], ["Ir", "2a", 0, 0, 0], ["Te", "4i", 0.005, 0, 0.2427], ["Te", "4i", 0.3283, 0, 0.4192], ["Te", "4i", 0.3409, 0, 0.9142]], "relaxed_in": "r²SCAN+rVV10", "before_relaxation": {"source": "a calculated one from the Alexandria database", "space_group": "C2/m", "cell": {"a": 12.021, "b": 4.08, "c": 11.767, "beta": 117.53}, "sites": [["Pt", "4i", 0.3341, 0, 0.6669], ["Ir", "2a", 0, 0, 0], ["Te", "4i", 0.0001, 0, 0.2263], ["Te", "4i", 0.3314, 0, 0.4354], ["Te", "4i", 0.3383, 0, 0.8983]]}}, "values": {"formation_energy_eV_per_atom": -0.363, "energy_above_hull_meV_per_atom": 57, "cohesive_energy_eV_per_atom": 4.24, "band_gap_eV": 0.0, "states_at_fermi_level_per_eV_per_atom": 0.33, "unenhanced_sommerfeld_coefficient_mJ_per_K2_per_mol_of_atoms": 0.77, "density_g_per_cm3": 9.27, "volume_Å3_per_atom": 26.82, "magnetic_order": "none", "formation_energy_with_spin_orbit_eV_per_atom": -0.353, "band_gap_with_spin_orbit_eV": 0.0, "states_at_fermi_level_with_spin_orbit_per_eV_per_atom": 0.26, "dimensions_of_bonding": 2, "is_polar": false, "nearest_neighbours_Å": {"Ir–Te": 2.64, "Pt–Te": 2.68}, "neighbours": {"Pt": "6 Te (4 at 2.68 and 2 at 2.69 Å) [PtTe₆ octahedron, angles 83 to 96°]", "Ir": "6 Te (2 at 2.64 and 4 at 2.66 Å) [IrTe₆ octahedron, angles 84 to 96°]", "Te1": "1 Ir at 2.64 Å and 2 Pt at 2.68 Å", "Te2": "3 Pt (2 at 2.68 and 1 at 2.69 Å)", "Te3": "2 Ir at 2.66 Å and 1 Pt at 2.69 Å"}, "shortest_distances_of_other_pairs_Å": {"Pt–Pt": 3.96, "Pt–Ir": 3.96, "Ir–Ir": 3.97}, "lowest_mixture_of_other_formulas": [{"formula": "Pt3IrTe8", "space_group": "C2/m", "share_of_atoms": 0.667, "formation_energy_eV_per_atom": -0.424, "structure_is_by_analogy": true}, {"formula": "PtIrTe4", "space_group": "P2/m", "share_of_atoms": 0.333, "formation_energy_eV_per_atom": -0.4, "structure_is_from": "Alexandria"}], "energy_above_that_mixture_meV_per_atom": 53}, "notes_on_the_results": {"notes": ["DFT reaches this structure both by itself and after a learned potential has taken the relaxation's first steps. No distortion of lower symmetry was looked for, except any that an order of spins or orbitals brings, so the crystal may be unstable against one.", "Through its 6 Te, Pt shares edges with 4 Pt and 2 Ir. Through its 6 Te, Ir shares edges with 4 Pt and 2 Ir.", "The strongest bonds, judged by their lengths, form layers, and the shortest contact between those is Te–Te at 3.81 Å.", "The crystal lies 57 meV per atom above another structure of this formula, one built by analogy with a form of PdPt₂Te₆, in space group P-31m. That structure has a formation energy of −0.420 eV per atom and 24.8 Å³ per atom, and is listed with 9 atoms in its primitive cell. On its own mesh of k-points, that structure's gap is zero in r²SCAN+rVV10.", "No lower state came from starting with parallel spins."]}, "run_times": {"relaxation_and_ground_state": ["The learned potential PET-MAD, first guess at the structure, which DFT may not use (9 atoms): 10 s on 4 vCPUs (AMD EPYC).", "Our DFT code, r²SCAN+rVV10 single point, 3 runs (9 atoms): from 19 s (36 k-points, spin-polarised) to 25 s (150 k-points, light settings) on 4 vCPUs (Intel Xeon), summing to 69 s.", "Our DFT code, r²SCAN+rVV10 single point, 2 runs (9 atoms, 150 k-points, spin-polarised, light settings): 11 to 19 s each on 16 vCPUs (Intel Xeon).", "Our DFT code, r²SCAN+rVV10 relaxation, 5 runs (9 atoms): from 8 s (100 k-points, 4 steps) to 62 s (432 k-points, 5 steps) on 16 vCPUs, summing to 96 s.", "Our DFT code, r²SCAN+rVV10 single point with band energies (9 atoms, 180 k-points, bands at 282 k-points): 27 s on 16 vCPUs (Intel Xeon).", "Our DFT code, r²SCAN+rVV10 single point with density of states (9 atoms, 108 k-points, 864-point k-mesh for the density of states): 13 s on 16 vCPUs (Intel Xeon).", "Our DFT code, r²SCAN+rVV10+SOC single point with density of states (9 atoms, 108 k-points, 864-point k-mesh for the density of states): 24 s on 16 vCPUs (AMD EPYC).", "Together these used 56 vCPU-minutes."]}}